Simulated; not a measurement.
{"formula": "Ca2Mg2As3", "space_group": "C2/m", "property": "relaxed structure and formation energy", "method": {"name": "r²SCAN", "program": "dft", "known_error": "On compounds other than oxides and halides in our tests, it missed measured formation enthalpies by 0.06 eV per atom and volumes by 1.6% on average. Its competing phases and elements may have used any of our builds. Put on one zero, their energies agreed within 0.13 meV per atom in nine of ten, but about one magnetic run in fifty ended in another state."}, "notes": ["A learned potential took the relaxation's first steps, and DFT finished it. No distortion of lower symmetry was looked for, except any that an order of spins or orbitals brings, so the crystal may be unstable against one.", "The hull is built from a list of measured and predicted phases of these elements, in the same method. Most of those were relaxed by a learned potential and then loosely by DFT, which in a few left the potential's cell as it was.", "A label such as Ca1 counts that element's sites, in the structure's order.", "The formation energy is relative to fcc Ca, hcp Mg and black As (not its usual form).", "Our list of phases has no other structure of this formula, so none was compared."], "structure": {"cell": {"a": 15.812, "b": 4.328, "c": 11.949, "beta": 125.87}, "sites": [["Ca", "4i", 0.1178, 0, 0.4683], ["Ca", "4i", 0.2314, 0, 0.8289], ["Mg", "4i", 0.0876, 0, 0.1591], ["Mg", "4i", 0.4527, 0, 0.1828], ["As", "4i", 0.1261, 0, 0.9732], ["As", "4i", 0.3456, 0, 0.6874], ["As", "4i", 0.4174, 0, 0.3791]], "relaxed_in": "r²SCAN", "before_relaxation": {"source": "a calculated one from the Alexandria database", "space_group": "C2/m", "cell": {"a": 15.876, "b": 4.362, "c": 12.032, "beta": 125.97}, "sites": [["Ca", "4i", 0.1161, 0, 0.4662], ["Ca", "4i", 0.2313, 0, 0.8285], ["Mg", "4i", 0.0873, 0, 0.1591], ["Mg", "4i", 0.4519, 0, 0.1827], ["As", "4i", 0.1275, 0, 0.9743], ["As", "4i", 0.3445, 0, 0.6857], ["As", "4i", 0.4157, 0, 0.3789]]}}, "values": {"formation_energy_eV_per_atom": -1.135, "energy_above_hull_meV_per_atom": 45, "cohesive_energy_eV_per_atom": 3.45, "band_gap_eV": 0.74, "gap_is_direct": false, "least_direct_gap_eV": 0.86, "density_g_per_cm3": 3.54, "volume_Å3_per_atom": 23.67, "magnetic_order": "none", "dimensions_of_bonding": 3, "is_polar": false, "nearest_neighbours_Å": {"As–As": 2.52, "Mg–As": 2.6, "Ca–As": 2.96}, "neighbours": {"Ca1": "7 As at 2.96 to 3.45 Å and 1 Mg at 3.44 Å", "Ca2": "6 As (3 at 3.02, 2 at 3.09 and 1 at 3.11 Å) [CaAs₆ octahedron]", "Mg1 and Mg2": "4 As at 2.60 to 2.77 Å [MgAs₄ tetrahedron, angles 105 to 113°]", "As1": "4 Mg (1 at 2.62, 2 at 2.64 and 1 at 2.77 Å) and 3 Ca at 3.02 Å", "As2": "3 Mg (1 at 2.60 and 2 at 2.63 Å) and 4 Ca (1 at 2.96, 1 at 3.11 and 2 at 3.12 Å)", "As3": "1 As at 2.52 Å, 1 Mg at 2.71 Å and 6 Ca (2 at 3.08, 2 at 3.09 and 2 at 3.45 Å)"}, "shortest_distances_of_other_pairs_Å": {"Mg–Mg": 3.13, "Ca–Ca": 3.57}, "lowest_mixture_of_other_formulas": [{"formula": "CaMg2As2", "space_group": "P-3m1", "share_of_atoms": 0.714, "formation_energy_eV_per_atom": -1.137, "structure_is_from": "the Materials Project"}, {"formula": "CaAs", "space_group": "P-62m", "share_of_atoms": 0.286, "formation_energy_eV_per_atom": -1.288, "structure_is_from": "the Materials Project"}], "energy_above_that_mixture_meV_per_atom": 45}, "notes_on_the_results": {"notes": ["Through its 7 As, Ca1 shares faces with 4 Ca, edges with 5 Ca and 3 Mg, and corners with 6 Ca and 7 Mg. Through its 6 As, Ca2 shares a face with 1 Ca, edges with 5 Ca and 5 Mg, and corners with 6 Ca (Ca–As–Ca 131 to 145°) and 7 Mg. Through its 4 As, Mg1 shares edges with 3 Ca and 3 Mg, and corners with 8 Ca and 4 Mg (Mg–As–Mg 110 to 111°). Through its 4 As, Mg2 shares edges with 5 Ca and 2 Mg, and corners with 6 Ca and 4 Mg (Mg–As–Mg 110°).", "The relaxed crystal is itself among the listed phases, one from Alexandria.", "No moments survive from a start with parallel spins.", "The band gap is indirect, from the zone-boundary point k = (1, 0, 0) to the zone-boundary point k = (1, 0, −0.5). The least direct gap lies at the zone-boundary point k = (1, 0, −0.5). Here k is in the reciprocal axes of the conventional cell.", "At its size, the gap in r²SCAN is typically 20 to 40% too narrow, by our tests, and can be under half the real one."]}, "run_times": {"relaxation_and_ground_state": ["The learned potential PET-MAD, first guess at the structure, which DFT may not use (14 atoms): 15 s on 4 vCPUs (AMD EPYC).", "r²SCAN single point, 2 runs (14 atoms): 18 s (36 k-points, spin-polarised) and 20 s (120 k-points) on 4 vCPUs (AMD EPYC).", "r²SCAN relaxation (14 atoms, 81 k-points, 4 steps): 12 s on 16 vCPUs (AMD EPYC).", "r²SCAN single point with band energies, 3 runs (14 atoms, 81 k-points): from 9 s (bands at 20 k-points) to 19 s (bands at 133 k-points) on 16 vCPUs (AMD EPYC), summing to 41 s.", "Together these used 18 vCPU-minutes."]}}